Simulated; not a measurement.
{"formula": "VCo4Al5", "space_group": "P4/mmm", "property": "magnetocrystalline anisotropy and orbital moments", "method": {"name": "r²SCAN with spin–orbit coupling, in the projected form, by second variation, summed by tetrahedra", "program": "dft", "known_error": "On 20 ferromagnetic metals in our tests, given their measured structures and orders, it had the measured easy direction for 16 and the anisotropy constant within a factor of two for 10, but another order can reverse its sign. r²SCAN has no unique form for spins that can tilt. On 60 random magnets with small cells, in the DFT code but with smearing, older PAW data and coarser k-meshes, the spin–orbit part in its multicollinear form, which we trust less, differed from the projected form's by a median of 21%, and had the other sign for 6. In the projected form, second variation came within 10% of self-consistent runs for 56 of the 58 of those that had both."}, "notes": ["The anisotropy is for 0 K, and includes the dipolar energy. We haven't tested the orbital moments against measurements.", "The remaining notes are on the crystal's structure and ground state.", "r²SCAN can give a metal moments that are too large, or that the real one lacks, and can choose the wrong order."], "structure": {"cell": {"a": 2.784, "c": 15.548}, "sites": [["V", "1a", 0, 0, 0], ["Co", "2g", 0, 0, 0.2182], ["Co", "2g", 0, 0, 0.4063], ["Al", "1d", 0.5, 0.5, 0.5], ["Al", "2h", 0.5, 0.5, 0.1251], ["Al", "2h", 0.5, 0.5, 0.3123]], "relaxed_in": "r²SCAN", "starting_structure": "a calculated one from the Alexandria database"}, "values": {"anisotropy_constant_MJ_per_m3": 0.21, "anisotropy_energy_meV_per_magnetic_atom": 0.031, "easy_axis": "c", "direction_is_clear_of_the_k_point_error": true, "orbital_moments_μB": {"spins along c": {"V": -0.015, "Co1": 0.022, "Co2": 0.022}, "spins along a": {"V": -0.018, "Co1": 0.028, "Co2": 0.03}}}, "ground_state": {"method": "r²SCAN", "program": "dft", "energy_above_hull_meV_per_atom": null, "magnetic_order": "antiferromagnetic", "kind_of_order_is_decided_in_this_method": false}, "notes_on_the_results": {"notes": ["In the calculated order, spins are opposed in all of the Co1–Co1 pairs at 2.78 Å and in all of the Co2–Co2 pairs at 2.78 Å. An element's sites are numbered as they come in the structure. The real crystal's pattern can be another.", "Spin–orbit coupling is added to the collinear state by second variation. In r²SCAN the spin moments within atomic spheres are V ±1.61, Co1 ±0.65, Co2 ±0.70 μB. The magnetic atoms are taken to be those of V, Co1 and Co2.", "The easy axis is c. Spins at right angles to it, along a, cost 0.0314 meV per magnetic atom more, so K = 0.209 MJ/m³, to within about 0.004 from the k-points and how they are summed.", "In meV per magnetic atom, the energy along a less that along c is made of +0.0254 from spin–orbit coupling in second variation with smearing, +0.0003 from removing the smearing and +0.0057 from the dipolar fields between the atoms (without a sample's shape). Half the change in each element's spin–orbit energy is V −0.0022, Co +0.0270, Al +0.0000. That splits what two elements cause together equally between them, and would add up to the first part if second order were exact.", "Orbital moments are means over a site's atoms, projected on orthogonalised (Löwdin) atomic orbitals, in second variation, and positive where parallel to the atom's spin.", "The dipolar part is summed over the spin density of the run without spin–orbit coupling. It leaves out each atom's field on itself, taking an atom to be all the points that lie nearest to it. With touching spheres as the atoms, it would be +0.0052 meV per magnetic atom, in place of +0.0057.", "In its projected form, r²SCAN sees the spin density only along the direction that is being tested, so a tilt of the spins away from that direction has no exchange field.", "The finest k-mesh has 1,600 points. The directions' energies are summed on it by tetrahedra, which have no smearing but converge more slowly with the k-mesh. The density, the spin and orbital moments and the elements' shares have a Gaussian smearing of 0.1 eV. The PAW data and the cutoff, of 561 eV, are the defaults of the DFT code.", "The remaining notes are on the crystal's structure and ground state.", "The energy above the hull isn't given."]}, "run_times": {"this_property": ["r²SCAN single point (20 atoms, 200 k-points, spin-polarised): 27 s on 4 vCPUs (Intel Xeon).", "NumPy and SciPy, dipolar sum over the spin density: 11 s on 4 vCPUs (Intel Xeon).", "r²SCAN single point with force-theorem magnetic anisotropy, continued from the converged state (20 atoms, 200 k-points, 1,600-point k-mesh for the non-self-consistent bands, spin-polarised): 6.5 min on 4 vCPUs (Intel Xeon).", "Together these used 29 vCPU-minutes."]}}